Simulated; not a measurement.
{"formula": "CaGeCl4", "space_group": "C2", "property": "effective masses", "method": {"name": "r²SCAN+rVV10 without spin–orbit coupling or phonons, as the bare bands' conductivity masses, averaged over each edge's carriers at 300 K", "program": "The DFT code and BoltzTraP2 26.3.1", "known_error": "In our tests against HSE06 with spin–orbit coupling, r²SCAN's mean masses were 8% off for the electrons of 12 semiconductors and 13% off for the holes of nine, which were mostly too light."}, "notes": ["The layers lie in the bc plane.", "A carrier's mass is the harmonic mean over directions.", "The distance to the next band is the least at one k-point, among the states within 0.1 eV of the edge.", "Coordinates of k are in the reciprocal axes of the conventional cell.", "The remaining notes are on the crystal's structure and ground state.", "The gap of a halide in r²SCAN+rVV10 is typically 25 to 35% too narrow, by our tests."], "values": {"electron_mass_mₑ": 0.85, "electron_masses_by_direction_mₑ": {"along b": 0.41, "at 16° from c": 1.2, "at 16° from the normal to the bc plane": 4.0}, "electron_mass_within_layers_mₑ": 0.62, "electron_density_of_states_mass_mₑ": 1.2, "effective_density_of_conduction_states_at_300_K_per_cm3": 3.2e+19, "conduction_bottom_at": "zone-boundary point k = (1, 0, 0)", "distance_to_the_next_conduction_band_eV": 0.8, "hole_mass_mₑ": 1.6, "hole_masses_by_direction_mₑ": {"at 11° from c": 0.94, "along b": 1.7, "at 11° from the normal to the bc plane": 4.6}, "hole_mass_within_layers_mₑ": 1.2, "hole_density_of_states_mass_mₑ": 2.9, "effective_density_of_valence_states_at_300_K_per_cm3": 1.2e+20, "valence_top_at": "near k = (0, 0.4, 0)", "distance_to_the_next_valence_band_eV": 1.48}, "structure": {"cell": {"a": 13.297, "b": 4.095, "c": 6.868, "beta": 120.16}, "sites": [["Ca", "2a", 0, 0, 0], ["Ge", "2b", 0, 0.5414, 0.5], ["Cl", "4c", 0.1226, 0.5037, 0.9521], ["Cl", "4c", 0.1256, 0.9374, 0.4623]], "relaxed_in": "r²SCAN+rVV10", "starting_structure": "a calculated one from the Open Quantum Materials Database"}, "ground_state": {"method": "r²SCAN+rVV10", "program": "dft", "energy_above_hull_meV_per_atom": 52, "magnetic_order": "none"}, "run_times": {"this_property": ["r²SCAN+rVV10 single point with band energies, 2 runs (6 atoms, 60 k-points): 6 s (bands at 1 k-point) and 18 s (bands at 94 k-points) on 4 vCPUs (Intel Xeon).", "r²SCAN+rVV10 single point with band energies, 4 runs (6 atoms, 60 k-points): from 8 s (bands at 256 k-points) to 11 s (bands at 320 k-points) on 16 vCPUs (Intel Xeon), summing to 38 s.", "BoltzTraP2, band interpolation and Boltzmann transport (6 atoms, 2 bands, 611 irreducible k-points): 5 s on 4 vCPUs (Intel Xeon).", "Together these used 12 vCPU-minutes."]}}